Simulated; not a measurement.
{"formula": "CuSeO3", "space_group": "Pnma", "property": "vacancy", "of": {"defect": "Cu vacancy", "charge": 0}, "method": {"name": "r²SCAN supercell, relaxed in a fixed cell", "program": "dft", "known_error": "In 25 pure metals the vacancy's energy was 0.3 eV from the measured one on average and up to 1.1 eV off, and five vacancies other than O's in compounds with a gap were 0.2 to 1.1 eV too low; no alloy or metallic compound was checked, and of magnetic compounds only two oxides, whose O vacancies were 0.3 and 0.9 eV too high."}, "notes": ["It is in a ferromagnetic supercell of 80 atoms that repeats every 10.7 Å.", "In the compound the chemical potential of Cu is at most its element's, and wherever it is lower, the vacancy costs less by as much.", "Only the neutral defect was calculated, though in a crystal with a gap a charged one may cost less.", "The remaining notes are on the crystal's structure and ground state.", "A real form can lie above another if it is made at high pressure or temperature. DFT can also misrank two forms, as r²SCAN puts rutile above anatase, and hcp Co above bcc.", "r²SCAN binds monovalent Cu in oxides too weakly against divalent Cu and the metal, by about 0.1 eV for each Cu atom in our test against measurement. So it makes Cu₂O unstable against CuO and Cu, though the real one is stable.", "r²SCAN can choose the wrong magnetic order, or give one to a crystal that really has none."], "caution": "Some of these results are doubtful; see the notes after them.", "values": {"formation_energy_with_its_atom_put_in_its_element_eV": 3.25, "the_same_with_no_atom_moved_eV": 4.26, "element_as": "fcc Cu (space group Fm-3m)", "change_of_net_moment_muB": -3.0}, "structure": {"cell": {"a": 6.073, "b": 7.24, "c": 5.356}, "sites": [["Cu", "4a", 0, 0, 0], ["Se", "4c", 0.0453, 0.25, 0.4937], ["O", "4c", 0.068, 0.25, 0.1664], ["O", "8d", 0.2056, 0.0685, 0.5846]], "relaxed_in": "r²SCAN", "starting_structure": "a calculated one from the Materials Project"}, "ground_state": {"method": "r²SCAN", "program": "dft", "energy_above_hull_meV_per_atom": 16, "magnetic_order": "ferromagnetic"}, "notes_on_the_results": {"notes": ["Relaxing moves the nearest atoms: 4 O by 0.21 Å outwards on average.", "The crystal's gap in r²SCAN is 1.08 eV, and the vacancy leaves 4.0 empty states in it, about 0.5 eV above the valence band.", "Many real oxides, nitrides and halides trap a hole on one or two anions beside a cation's vacancy, and a functional without exact exchange tends to spread it. So such a vacancy's empty levels may lie much deeper in the gap, and nothing here shows that it is a shallow acceptor.", "A learned potential (PET-OMat) gave DFT its first guess, and found no other low minimum by pushing the atoms around this vacancy. Three further starting structures for DFT had a new bond between two of the vacancy's anions. Those gave no clearly lower form. Also relaxed: the same site from a starting structure with bonded anions, 0.61 eV higher (its largest move is O's 1.53 Å and its shortest new contact is O–O at 1.41 Å).", "The remaining notes are on the crystal's structure and ground state.", "The crystal lies 16 meV per atom above another structure of this formula, one from the Materials Project in space group Pbca.", "Without a U, the gap in r²SCAN of a compound with moments on an open d shell can be several times too narrow."]}, "run_times": {"this_property": ["The learned potential PET-OMat, relaxations of a supercell with a vacancy (79 atoms, 1 defect position): 83 s on 16 vCPUs (Intel Xeon).", "r²SCAN relaxation in a fixed cell, 5 runs (8 k-points, spin-polarised): from 62 s (80 atoms, 6 steps) to 4.8 min (79 atoms, 12 steps) on 16 vCPUs (Intel Xeon), summing to 13 min.", "r²SCAN single point, 3 runs (spin-polarised): from 12 s (20 atoms, 108 k-points) to 59 s (79 atoms, 3×3×3 k-mesh) on 16 vCPUs, summing to 2.1 min.", "r²SCAN single point (20 atoms, 32 k-points, spin-polarised): 23 s on 4 vCPUs (Intel Xeon).", "Together these used 4.3 vCPU-hours.", "Its runs, timed or not, include those on the perfect crystal, but not any shared ones behind its element's energy."]}}